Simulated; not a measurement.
{"formula": "LiBBr4", "space_group": "P-42c", "property": "electric field gradients and quadrupole couplings", "method": {"name": "r²SCAN+rVV10", "program": "dft", "known_error": "In our tests on 74 crystals, 83 quadrupole couplings of various elements lay typically 10% from the measured ones, and within 25% four times in five, though small ones can be far off."}, "notes": ["The gradients are for atoms at rest. Vzz is the tensor's principal value of largest size. A coupling is the size of eQVzz/h, for the isotope's tabulated quadrupole moment Q (Stone, IAEA, INDC(NDS)-0833, 2021).", "The remaining notes are on the crystal's structure and ground state.", "The gap of a halide in r²SCAN+rVV10 is typically 25 to 35% too narrow, by our tests."], "structure": {"cell": {"a": 5.854, "c": 9.522}, "sites": [["Li", "2e", 0, 0, 0], ["B", "2b", 0.5, 0, 0.25], ["Br", "8n", 0.2107, 0.3056, 0.6306]], "relaxed_in": "r²SCAN+rVV10", "starting_structure": "a calculated one, made by putting other elements into a structure from the Materials Project or the Crystallography Open Database and relaxing it with the learned potential PET-OMat"}, "values": {"sites": {"Li": {"Vzz_1e21_V_per_m2": 0.014, "asymmetry": 0.0, "isotope": "7Li", "quadrupole_coupling_size_MHz": 0.013, "highest_NQR_line_MHz": 0.007}, "B": {"Vzz_1e21_V_per_m2": 0.018, "asymmetry": 0.52, "isotope": "11B", "quadrupole_coupling_size_MHz": 0.017, "highest_NQR_line_MHz": 0.009}, "Br": {"Vzz_1e21_V_per_m2": 47.2, "asymmetry": 0.15, "Vzz_axis": "towards a neighbouring B", "isotope": "79Br", "quadrupole_coupling_size_MHz": 352, "highest_NQR_line_MHz": 177}}}, "ground_state": {"method": "r²SCAN+rVV10", "program": "dft", "energy_above_hull_meV_per_atom": 32, "magnetic_order": "none"}, "notes_on_the_results": {"notes": ["Among the atoms of Br, Vzz lies along 4 different directions.", "By Löwdin's projections, Br's p orbital along the axis of Vzz holds 1.41 electrons, and the two across it 1.92 each on average. These counts move charge from anions to cations, so they compare only between sites with like neighbours, and to about 0.03 electron. In our tests such counts followed large changes of a gradient, but not always those of about 10%."]}, "run_times": {"this_property": ["r²SCAN+rVV10 single point with electric field gradients (12 atoms, 128 k-points): 22 s on 4 vCPUs (Intel Xeon).", "r²SCAN+rVV10 single point (12 atoms, 128 k-points): 27 s on 4 vCPUs (Intel Xeon).", "Together these used 3.3 vCPU-minutes."]}}